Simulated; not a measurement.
{"formula": "SrInAsO", "space_group": "P6_3mc", "property": "band gap under pressure", "method": {"name": "r²SCAN, from cells of slightly less and more volume with the shape and atoms relaxed, at 0 K", "program": "dft", "known_error": "In our tests of r²SCAN on nine mostly stiff crystals without moments, the gap's dE/d ln V was on average 1.0 eV from the measured one and its dE/dP 7 meV per GPa, though a soft crystal's error per GPa can be many times that."}, "notes": ["The remaining notes are on the crystal's structure and ground state.", "The gap of an oxide of Zn, Cd, In or tetravalent Sn in r²SCAN is often half the real one."], "values": {"gap_slope_with_pressure_meV_per_GPa": 72.8, "gap_slope_with_log_volume_eV": -4.09, "least_direct_gap_slope_with_log_volume_eV": -4.09, "hydrostatic_bulk_modulus_GPa": 56.2}, "structure": {"cell": {"a": 4.184, "c": 12.24}, "sites": [["Sr", "2b", "1/3", "2/3", 0], ["In", "2a", 0, 0, 0.224], ["As", "2b", "1/3", "2/3", 0.3059], ["O", "2a", 0, 0, 0.0539]], "relaxed_in": "r²SCAN", "starting_structure": "a guess, made by putting other elements into another crystal's structure, and relaxing or resizing it with learned potentials"}, "ground_state": {"method": "r²SCAN", "program": "dft", "energy_above_hull_meV_per_atom": 1, "band_gap_eV": 1.41, "magnetic_order": "none"}, "notes_on_the_results": {"notes": ["With 2% less and more volume (steps of 0.02 in ln V), and the shape and atoms relaxed, the pressure changes by +1.18 and −1.07 GPa, which is a bulk modulus of 56.2 GPa. Each 1% of volume changes a by 0.25% and c by 0.51%.", "The r²SCAN gap changes by +82 meV when squeezed and by −81 meV when stretched, so dE/d ln V is −4.09 eV and dE/dP is 72.8 meV per GPa.", "The gap stays direct, so the least direct gap has nearly the same slope."]}, "run_times": {"this_property": ["r²SCAN relaxation in a fixed cell, 5 runs (8 atoms, 243 k-points): from 11 s (1 step) to 32 s (5 steps) on 4 vCPUs (AMD EPYC), summing to 2.0 min.", "r²SCAN single point with band energies, 3 runs (8 atoms, 72 k-points, bands at 40 k-points): 13 s each on 4 vCPUs (AMD EPYC), summing to 39 s.", "Together these used 11 vCPU-minutes."]}}